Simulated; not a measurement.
{"formula": "BeGaAlSe4", "space_group": "I-4", "property": "orbital make-up of the electronic states", "method": {"name": "r²SCAN, with Löwdin's projections of the states", "program": "our DFT code", "known_error": "In our tests on 61 crystals, our DFT code and VASP agreed within 0.05 eV on a centre and 1 point on a share nine times in ten, but another choice of orbitals often changes a share by 10 to 60% of itself, and typically moves a centre by 0.1 eV, or by 0.3 for an early metal's d and 0.7 for a metal's p."}, "notes": ["Our DFT code projects the states on free atoms' orbitals, made orthogonal by Löwdin's method, and our own script averages over energy, so counts and shares are approximate.", "A shell's centre is the mean energy of the middle 80% of its filled states, over all its element's atoms, and its marks are the means around their 10% and 90% points. Its count includes its share of the bonds, so a formally empty shell has one too.", "Energies are from the valence-band top, and states are counted down to −17 eV. A shell may have gaps between its marks, so its centre is a mean and needn't be a level. Weight in a distant band can pull a mark far out, and the centre too.", "The shares of the highest filled and the lowest empty state are means over any states that are degenerate with them. Those within 0.3 eV can differ, since a flatter band nearby can outweigh that state.", "These states are calculated without spin–orbit coupling, which would split Se 4p.", "The remaining notes are on the crystal's structure and ground state.", "The gap in r²SCAN is typically 20 to 30% too narrow, by our tests."], "caution": "Some of these results are doubtful; see the notes after them.", "values": {"filled_shells": {"Ga 4s": {"electrons_per_atom": 1.0, "centre_eV": -6.77, "lower_mark_eV": -13.1, "upper_mark_eV": -4.1}, "Ga 4p": {"electrons_per_atom": 1.7, "centre_eV": null, "lower_mark_eV": null, "upper_mark_eV": -1.5}, "Al 3p": {"electrons_per_atom": 1.6, "centre_eV": null, "lower_mark_eV": null, "upper_mark_eV": -1.5}, "Se 4p": {"electrons_per_atom": 4.5, "centre_eV": -2.33, "lower_mark_eV": -5.1, "upper_mark_eV": -0.5}}, "shares_within_0.3_eV_of_the_valence_band_top_percent": {"Se 4p": 93, "Al 3p": 1, "Ga 4p": 1, "the rest": 5}, "shares_within_0.3_eV_of_the_conduction_band_bottom_percent": {"Ga 4s": 32, "Se 4p": 28, "Al 3p": 6, "Ga 4p": 2, "the rest": 33}, "shares_of_the_highest_filled_state_percent": {"Se 4p": 95, "Ga 4p": 1, "Al 3p": 1, "the rest": 3}, "shares_of_the_lowest_empty_state_percent": {"Ga 4s": 31, "Se 4p": 26, "the rest": 43}}, "structure": {"cell": {"a": 5.426, "c": 10.7}, "sites": [["Be", "2a", 0, 0, 0], ["Ga", "2c", 0, 0.5, 0.25], ["Al", "2d", 0, 0.5, 0.75], ["Se", "8g", 0.2461, 0.2489, 0.8868]], "relaxed_in": "r²SCAN", "starting_structure": "a calculated one from the Alexandria database"}, "ground_state": {"method": "r²SCAN", "program": "our DFT code", "energy_above_hull_meV_per_atom": 0, "magnetic_order": "none"}, "notes_on_the_results": {"notes": ["Part of Ga 4p lies far down, among the s bands, which pull its lower mark down to −12.7 eV, and can pull its centre too, which comes out at −5.07 eV, so neither is given as a value.", "Part of Al 3p lies far down, among the s bands, which pull its lower mark down to −12.8 eV, and can pull its centre too, which comes out at −5.37 eV, so neither is given as a value.", "The rest of the states lies in shells that aren't named, such as most elements' outer s, or in no orbital, as between the atoms. At the lowest empty state it is so large that the named shells are a poor description."]}, "run_times": {"this_property": ["Our DFT code, r²SCAN single point with density of states (7 atoms, 5×5×5 k-mesh, 12×12×12 k-mesh for the density of states): 25 s on 16 vCPUs (Intel Xeon)."]}}